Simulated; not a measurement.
{"material": "amorphous SiO₂/largely crystalline HfO₂ with an oxide layer of 75% Ac and 25% Lu", "family": "dipole layers between amorphous silica and largely crystalline hafnia", "design": {"dopant": "Ac", "codopant": "Lu", "share": 25}, "added_cations_1e14_per_cm2": {"Ac": 5.44, "Lu": 1.81}, "method": "Learned potentials made this structure. NEP89 quenched the two films, and PET-MAD relaxed them, and then, with every mass set to 25 u, melted the middle of the stack at 5000 K, held it at 3200 K for 4.5 ps, cooled it to 1400 K in 9 ps and then to 100 K, and relaxed it. r²SCAN at 500 eV (PAW, Γ point, dipole correction) then relaxed it for up to 12 steps, towards 0.12 eV/Å. Atoms tagged 0 stayed where the potentials put them, and those tagged 2 moved as one body. The undoped stacks' and crystalline oxides' values were calculated beforehand in the DFT code, with the same PAW files. A threshold shift is the vacuum step of a blank, which is the same stack with a layer of HfO₂, less this stack's.", "check_against_measurements": "This method missed its check: for six elements, differences between mean shifts were 0.32 V off, where 0.25 was allowed and predicting no change gives 0.44. That supports a large change's direction, and not its size. The other quantities are unchecked. No measured shift was compared for Ac. No measured shift was compared for Lu.", "limits": "There is no silicon channel, gate metal or fixed charge, and the layer was put at the interface by hand. The potentials have no explicit long-range electrostatics. PET-MAD's energies favour large dipoles more than r²SCAN's do, so it probably exaggerates differences between layers. The slab's free faces can set its gap. The melt's height is fixed by an assumed volume for each oxide, which the added thickness mostly repeats.", "note": "This is one small glass. Its step scatters from glass to glass by 0.6 to 1.2 V, depending on the layer, so only the mean of many is a prediction. A state's shares are as the DFT code divides it among the atoms, and another division would give other shares.", "zero_of_the_shifts": "The blank only adds HfO₂ to HfO₂, which should shift nothing, yet its vacuum step lies 0.26 ± 0.05 V from that of the stack with no layer, for an unknown cause. So the zero of these shifts is unsure by about that much, and those from the blank were mostly more negative than the measured ones.", "threshold_shift_of_all_cells_V": {"mean": -0.499, "standard_error": 0.071, "cells": 128, "mean_from_the_stack_with_no_layer": -0.234}, "r2SCAN": {"vacuum_step_hafnia_less_silica_eV": -0.758, "slab_gap_eV": 4.182, "highest_filled_state_shares": {"O": 0.95, "Si": 0.0, "Hf": 0.05, "Ac": 0.0, "Lu": 0.0}, "lowest_empty_state_shares": {"O": 0.65, "Si": 0.07, "Hf": 0.09, "Ac": 0.16, "Lu": 0.03}, "threshold_shift_V": -0.24, "largest_force_left_eV_per_angstrom": 0.218, "dopants": {"Ac": {"effective_coordination_number": 5.43, "oxygen_bond_angstrom": 2.521, "share_of_its_oxygens_on_Si": 0.39, "share_of_its_oxygens_on_Hf": 0.68}, "Lu": {"effective_coordination_number": 4.96, "oxygen_bond_angstrom": 2.174, "share_of_its_oxygens_on_Si": 0.55, "share_of_its_oxygens_on_Hf": 0.64}}, "Si_O_Si_bridges": 40, "oxygens_on_one_Si": 16, "O_O_bonds": 0}, "structure_from_the_learned_potentials": {"cell_angstrom": [10.5, 10.5, 30.0], "elements": "O O Si Si Si Si O Si O O O Si O O O O O O O O Si Si Si Si O O O O O O O Si O O O O O O Si O Si O O O Si Si Si Si O O Si Si Si O O O Si O O O O O O Si Si Si O O O O O O Hf O O O Hf O Hf O O Hf Hf O Hf O O O O Hf O Hf Hf O O O O O O O O O O O O O O O O Hf O O Hf Hf O Hf O O O O Hf Hf Hf O Hf Hf Hf Hf O O O O O O Hf O O O O Hf Hf O O Hf Ac O Lu O Lu O Ac O O O O Ac O O Ac Ac Ac O O O", "tags": "01000011111001110101001001000010001001101101101111101111101100010011000011211122222122212221112211222121211111121222211212121221121122211211212111111111111111111111", "positions_angstrom": [[1.488, 1.186, 7.099], [3.624, 1.352, 10.142], [5.208, 3.607, 6.443], [2.001, 6.512, 8.664], [0.108, 1.765, 7.793], [2.524, 10.424, 6.873], [8.606, 5.378, 11.661], [2.57, 10.434, 15.767], [7.268, 3.088, 18.592], [4.447, 9.501, 10.491], [4.325, 4.048, 15.369], [10.142, 4.735, 8.093], [2.964, 9.984, 8.392], [1.728, 0.943, 16.746], [6.887, 8.864, 10.686], [7.574, 9.471, 14.726], [0.076, 7.246, 5.299], [8.957, 0.091, 10.678], [6.92, 10.474, 6.312], [5.737, 9.073, 12.921], [5.449, 0.636, 6.645], [6.545, 5.991, 6.585], [4.359, 5.624, 11.69], [3.738, 6.014, 6.308], [5.057, 3.62, 8.059], [6.762, 4.051, 10.158], [7.717, 6.801, 5.829], [5.443, 2.107, 5.966], [2.614, 6.814, 5.475], [1.752, 9.341, 5.941], [2.003, 7.228, 10.094], [5.653, 4.68, 9.123], [9.348, 0.839, 7.284], [1.266, 7.563, 7.668], [9.187, 7.896, 10.49], [9.539, 5.99, 7.273], [3.376, 6.123, 7.893], [5.091, 7.067, 11.512], [9.137, 6.949, 11.827], [9.103, 8.836, 6.414], [5.48, 8.618, 11.371], [0.094, 1.742, 9.423], [10.342, 3.314, 7.313], [8.798, 2.756, 11.256], [4.945, 3.478, 13.942], [9.23, 7.217, 6.229], [8.643, 3.947, 18.899], [6.908, 8.31, 13.837], [4.463, 5.043, 10.173], [3.931, 2.339, 13.411], [8.295, 4.167, 10.579], [4.172, 0.146, 9.27], [1.817, 7.106, 11.684], [6.469, 2.894, 14.252], [0.241, 6.824, 12.286], [2.183, 8.451, 12.457], [9.835, 1.469, 10.843], [7.96, 9.428, 8.509], [9.688, 3.666, 17.71], [9.147, 4.456, 9.293], [6.523, 4.466, 6.017], [3.907, 4.44, 5.88], [3.986, 0.092, 6.126], [8.301, 9.232, 10.066], [1.427, 7.761, 6.051], [8.323, 10.082, 7.082], [5.052, 4.719, 12.835], [2.791, 5.863, 12.112], [5.176, 6.732, 6.118], [1.083, 5.178, 8.704], [6.45, 5.825, 8.235], [5.37, 0.556, 8.265], [7.287, 1.894, 20.552], [2.181, 4.528, 17.426], [7.563, 4.408, 22.878], [4.35, 10.345, 19.075], [6.207, 9.617, 19.197], [9.284, 6.039, 21.119], [7.564, 8.189, 24.257], [0.568, 6.942, 22.676], [4.064, 4.414, 22.888], [5.814, 5.525, 23.162], [4.062, 8.192, 24.263], [7.695, 0.545, 19.04], [5.814, 0.281, 23.17], [0.564, 4.413, 22.888], [9.313, 1.643, 24.65], [5.55, 2.893, 20.444], [2.312, 1.648, 24.657], [4.063, 2.944, 24.281], [5.814, 1.645, 24.648], [0.444, 6.407, 20.18], [7.491, 6.906, 20.618], [8.784, 1.628, 15.805], [2.314, 9.34, 24.694], [2.313, 4.093, 24.701], [8.0, 5.463, 19.04], [0.442, 8.514, 19.739], [9.31, 4.088, 24.699], [0.566, 9.667, 22.878], [4.056, 1.695, 22.694], [6.086, 5.65, 17.389], [2.312, 6.898, 24.641], [2.353, 2.787, 20.753], [7.562, 1.69, 22.692], [9.198, 5.204, 15.363], [2.401, 8.854, 16.22], [4.132, 5.485, 19.061], [0.576, 4.36, 19.8], [5.886, 4.606, 19.141], [2.516, 0.158, 21.068], [4.052, 6.943, 22.677], [9.556, 10.039, 19.485], [0.565, 8.19, 24.262], [5.816, 9.336, 24.689], [2.314, 0.286, 23.175], [7.564, 9.663, 22.871], [8.202, 8.466, 19.469], [5.762, 8.026, 20.278], [4.062, 9.667, 22.878], [0.848, 8.283, 17.59], [0.563, 2.943, 24.282], [3.947, 1.431, 20.359], [9.315, 6.893, 24.629], [0.338, 2.469, 20.751], [9.314, 5.524, 23.161], [2.313, 5.53, 23.166], [2.612, 4.286, 19.399], [5.883, 0.409, 21.03], [5.817, 4.09, 24.7], [8.908, 3.282, 20.409], [2.514, 7.51, 18.41], [5.812, 6.896, 24.628], [0.565, 1.695, 22.695], [7.563, 2.941, 24.278], [2.234, 5.904, 20.925], [9.329, 0.727, 21.106], [9.312, 9.334, 24.687], [0.157, 1.46, 19.064], [10.351, 1.73, 17.013], [9.315, 0.28, 23.171], [4.024, 0.641, 15.799], [7.562, 6.937, 22.674], [0.447, 5.15, 16.379], [2.69, 0.731, 12.206], [1.821, 10.32, 14.345], [1.186, 8.124, 14.419], [0.364, 1.433, 12.05], [3.021, 2.748, 16.472], [6.272, 7.203, 14.821], [8.848, 3.306, 14.093], [0.707, 3.153, 15.716], [10.095, 10.015, 17.563], [8.172, 7.623, 12.946], [10.243, 7.872, 15.921], [3.333, 8.289, 20.523], [1.778, 6.235, 15.324], [6.12, 5.499, 20.936], [6.536, 0.608, 15.96], [7.89, 7.143, 16.654], [4.004, 6.394, 16.563], [3.702, 2.676, 18.548], [0.034, 6.419, 18.081], [6.359, 9.088, 17.307]]}, "structure_after_r2SCAN": {"cell_angstrom": [10.5, 10.5, 30.0], "elements": "O O Si Si Si Si O Si O O O Si O O O O O O O O Si Si Si Si O O O O O O O Si O O O O O O Si O Si O O O Si Si Si Si O O Si Si Si O O O Si O O O O O O Si Si Si O O O O O O Hf O O O Hf O Hf O O Hf Hf O Hf O O O O Hf O Hf Hf O O O O O O O O O O O O O O O O Hf O O Hf Hf O Hf O O O O Hf Hf Hf O Hf Hf Hf Hf O O O O O O Hf O O O O Hf Hf O O Hf Ac O Lu O Lu O Ac O O O O Ac O O Ac Ac Ac O O O", "tags": "01000011111001110101001001000010001001101101101111101111101100010011000011211122222122212221112211222121211111121222211212121221121122211211212111111111111111111111", "positions_angstrom": [[1.488, 1.186, 7.099], [3.631, 1.442, 10.021], [5.208, 3.607, 6.443], [2.001, 6.512, 8.664], [0.108, 1.765, 7.793], [2.524, 10.424, 6.873], [8.477, 5.358, 11.59], [3.395, 10.82, 15.724], [8.07, 3.675, 18.643], [4.537, 9.666, 10.553], [4.985, 4.436, 15.364], [10.142, 4.735, 8.093], [2.964, 9.984, 8.392], [2.345, 1.368, 16.413], [6.949, 8.819, 10.651], [8.042, 9.627, 14.467], [0.076, 7.246, 5.299], [9.037, 0.059, 10.695], [6.92, 10.474, 6.312], [5.941, 9.157, 12.92], [5.449, 0.636, 6.645], [6.545, 5.991, 6.585], [4.432, 5.76, 11.682], [3.738, 6.014, 6.308], [5.057, 3.62, 8.059], [6.735, 3.94, 10.087], [7.717, 6.801, 5.829], [5.443, 2.107, 5.966], [2.614, 6.814, 5.475], [1.752, 9.341, 5.941], [2.104, 7.173, 10.095], [5.653, 4.68, 9.123], [9.348, 0.839, 7.284], [1.266, 7.563, 7.668], [9.251, 7.86, 10.371], [9.539, 5.99, 7.273], [3.376, 6.123, 7.893], [4.965, 7.261, 11.477], [9.178, 6.87, 11.679], [9.103, 8.836, 6.414], [5.552, 8.737, 11.396], [0.105, 1.734, 9.42], [10.342, 3.314, 7.313], [8.784, 2.727, 11.199], [5.469, 3.833, 13.91], [9.23, 7.217, 6.229], [9.446, 4.542, 18.901], [7.206, 8.459, 13.753], [4.515, 5.12, 10.186], [4.383, 2.711, 13.486], [8.251, 4.116, 10.538], [4.172, 0.146, 9.27], [1.769, 6.975, 11.666], [7.013, 3.278, 14.068], [0.232, 6.428, 11.985], [1.933, 8.371, 12.389], [9.855, 1.482, 10.857], [7.96, 9.428, 8.509], [10.405, 4.174, 17.659], [9.127, 4.462, 9.274], [6.523, 4.466, 6.017], [3.907, 4.44, 5.88], [3.986, 0.092, 6.126], [8.363, 9.218, 10.052], [1.427, 7.761, 6.051], [8.323, 10.082, 7.082], [5.36, 5.03, 12.767], [2.855, 5.819, 12.135], [5.176, 6.732, 6.118], [1.083, 5.178, 8.704], [6.45, 5.825, 8.235], [5.37, 0.556, 8.265], [8.066, 2.487, 20.505], [2.9, 4.977, 17.384], [8.358, 5.05, 22.845], [5.125, 10.863, 19.085], [7.016, 10.181, 19.141], [10.113, 6.692, 21.072], [8.359, 8.831, 24.224], [1.363, 7.584, 22.642], [4.858, 5.055, 22.854], [6.609, 6.166, 23.128], [4.856, 8.834, 24.23], [8.478, 1.154, 19.005], [6.609, 0.922, 23.137], [1.358, 5.054, 22.854], [10.108, 2.285, 24.617], [6.296, 3.472, 20.391], [3.107, 2.29, 24.624], [4.858, 3.586, 24.248], [6.608, 2.287, 24.614], [1.282, 6.988, 20.045], [8.306, 7.5, 20.59], [9.452, 2.11, 15.714], [3.108, 9.982, 24.661], [3.108, 4.734, 24.667], [8.772, 6.049, 19.032], [1.12, 9.111, 19.674], [10.105, 4.73, 24.666], [1.361, 10.308, 22.844], [4.851, 2.336, 22.661], [6.864, 6.064, 17.339], [3.107, 7.539, 24.608], [3.126, 3.387, 20.732], [8.357, 2.332, 22.659], [9.924, 5.703, 15.282], [3.164, 9.318, 16.367], [4.906, 6.021, 19.01], [1.33, 4.947, 19.698], [6.677, 5.185, 19.151], [3.275, 0.759, 21.044], [4.846, 7.584, 22.644], [10.322, 10.658, 19.46], [1.36, 8.832, 24.229], [6.61, 9.978, 24.656], [3.108, 0.928, 23.142], [8.358, 10.305, 22.838], [8.942, 9.133, 19.554], [6.518, 8.57, 20.174], [4.856, 10.309, 22.844], [1.478, 8.802, 17.545], [1.358, 3.585, 24.249], [4.719, 1.997, 20.305], [10.109, 7.535, 24.596], [1.131, 3.04, 20.689], [10.108, 6.166, 23.128], [3.108, 6.172, 23.133], [3.374, 4.854, 19.354], [6.678, 1.013, 20.997], [6.611, 4.732, 24.667], [9.718, 3.882, 20.41], [2.921, 7.755, 18.572], [6.606, 7.538, 24.595], [1.36, 2.337, 22.662], [8.358, 3.583, 24.245], [3.005, 6.436, 20.936], [10.135, 1.357, 21.076], [10.107, 9.975, 24.654], [0.972, 2.035, 18.986], [11.017, 2.194, 16.927], [10.11, 0.922, 23.137], [4.788, 1.096, 15.93], [8.356, 7.578, 22.64], [1.139, 5.56, 16.35], [2.873, 1.436, 12.196], [2.948, 10.498, 14.192], [1.958, 8.53, 14.456], [0.381, 1.595, 12.072], [3.694, 3.156, 16.468], [6.628, 7.472, 14.876], [9.431, 3.794, 13.991], [1.398, 3.609, 15.65], [10.784, 10.58, 17.524], [8.318, 7.616, 12.822], [10.924, 8.56, 15.815], [4.121, 8.861, 20.505], [2.452, 6.673, 15.324], [6.908, 6.108, 20.935], [7.244, 0.956, 15.687], [8.607, 7.582, 16.521], [4.725, 6.768, 16.54], [4.39, 3.151, 18.527], [0.578, 6.967, 17.912], [7.173, 9.607, 17.269]]}, "run_times": ["melt and quench of 2 cells with the learned potential PET-MAD, 64 runs (164 atoms): 3,224 to 7,169 s each on 4 vCPUs (AMD EPYC, Intel Xeon).", "r²SCAN relaxation, 128 runs (164 atoms): 343 to 2,541 s each on 16 vCPUs (AMD EPYC, Intel Xeon).", "HSE06 single point, 4 runs (164 atoms): 760 to 2,092 s each on 16 vCPUs (AMD EPYC, Intel Xeon)."]}